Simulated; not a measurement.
{"formula": "Sr7Mn4O12", "space_group": "P2_1/c", "property": "altermagnetism and spin splitting", "method": {"name": "r²SCAN+U (U = 1.7 eV on Mn)", "program": "dft", "known_error": "Its classing of a given order agreed with a second analysis for all 137 antiferromagnets in our tests, so it is as sure as the calculated order and structure."}, "notes": ["The remaining notes are on the crystal's structure and ground state.", "In our tests on oxides, the gap in r²SCAN with a U missed measured ones by 0.5 eV on average, and was about as often too wide as too narrow.", "r²SCAN+U can choose the wrong magnetic order, or give one to a crystal that really has none."], "structure": {"cell": {"a": 6.957, "b": 9.649, "c": 10.038, "beta": 93.45}, "sites": [["Sr", "2a", 0, 0, 0], ["Sr", "4e", 0.1646, 0.1498, 0.2894], ["Sr", "4e", 0.3529, 0.0105, 0.6713], ["Sr", "4e", 0.5008, 0.6824, 0.4686], ["Mn", "4e", 0.07, 0.6581, 0.9344], ["Mn", "4e", 0.2631, 0.6753, 0.727], ["O", "4e", 0.0038, 0.6023, 0.738], ["O", "4e", 0.1723, 0.2293, 0.5299], ["O", "4e", 0.1792, 0.6664, 0.3295], ["O", "4e", 0.3245, 0.5772, 0.9272], ["O", "4e", 0.3362, 0.5223, 0.6239], ["O", "4e", 0.4925, 0.2429, 0.2875]], "relaxed_in": "r²SCAN+U (U = 1.7 eV on Mn)", "starting_structure": "a measured one from the Crystallography Open Database"}, "values": {"is_altermagnet": false, "largest_spin_moment_within_a_sphere_μB": 3.51, "best_other_order_less_best_altermagnet_meV_per_magnetic_atom": -54}, "ground_state": {"method": "r²SCAN+U", "program": "dft", "energy_above_hull_meV_per_atom": 31, "magnetic_order": "antiferromagnetic"}, "notes_on_the_results": {"notes": ["In the calculated order, spins are opposed in all of the Mn1–Mn2 pairs at 2.55 Å and in all of the Mn1–Mn1 pairs at 3.49 Å. An element's sites are numbered as they come in the structure. The real crystal's pattern can be another.", "It isn't an altermagnet, since an inversion takes one spin's atoms to the other's, which makes the two spins' bands the same at every k-point. Of the orders that were searched, the best altermagnet lies 54 meV per Mn higher. That compares the best order of each sort on the structure and k-points of the search's rougher runs, and so leaves out what each gains by relaxing."]}}